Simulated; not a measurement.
{"formula": "RbCa2Ta3O10", "space_group": "P4/mmm", "property": "spin–orbit splittings at the band edges", "method": {"name": "r²SCAN with spin–orbit coupling", "program": "dft", "known_error": "In our tests on 11 semiconductors with no atom heavier than tellurium, r²SCAN's split-off energies were typically 5% under the measured ones (in Carrier and Wei, arXiv:cond-mat/0403409), while its gaps are usually too narrow, and its spin splittings have had only one test against measurement (Sakano et al., arXiv:1205.3005)."}, "notes": ["The bands, and so the gap, were made self-consistent with spin–orbit coupling, with no atom moved.", "The crystal has an inversion, which with time reversal keeps every level twofold, so no band's spins are split.", "The remaining notes are on the crystal's structure and ground state.", "The gap in r²SCAN is typically 20 to 30% too narrow, by our tests."], "structure": {"cell": {"a": 3.902, "c": 15.117}, "sites": [["Rb", "1a", 0, 0, 0], ["Ca", "2g", 0, 0, 0.3501], ["Ta", "1d", 0.5, 0.5, 0.5], ["Ta", "2h", 0.5, 0.5, 0.219], ["O", "2e", 0, 0.5, 0.5], ["O", "2h", 0.5, 0.5, 0.1014], ["O", "2h", 0.5, 0.5, 0.371], ["O", "4i", 0, 0.5, 0.2472]], "relaxed_in": "r²SCAN", "starting_structure": "a measured one from the Crystallography Open Database"}, "values": {"r²SCAN_gap_without_the_coupling_eV": 2.73, "r²SCAN_gap_with_the_coupling_eV": 2.71, "valence_top_at": "A", "conduction_bottom_at": "Γ", "valence_spin_splitting_meV": 0, "valence_spin_splitting_coefficient_α_eV_Å": 0, "conduction_spin_splitting_meV": 0, "conduction_spin_splitting_coefficient_α_eV_Å": 0}, "ground_state": {"method": "r²SCAN", "program": "dft", "energy_above_hull_meV_per_atom": 38, "magnetic_order": "none"}, "notes_on_the_results": {"notes": ["Without the coupling, the conduction edge at Γ has three levels within 295 meV. With it, the second pair of levels there lies 286 meV higher than the first, and the third 308 meV higher. The closest fit to one threefold level has a split-off energy of 14 meV. That doesn't count as a value, since the fit misses one of the levels by 8.7 meV.", "Without the coupling, the valence edge isn't a threefold level that lies clear of the other bands, so it gets no split-off energy."]}, "run_times": {"this_property": ["r²SCAN+SOC single point with band energies (16 atoms, 36 k-points, with a search for the band edges over many further k-points): 16 s on 16 vCPUs (AMD EPYC)."]}}